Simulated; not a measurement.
{"formula": "Y2CuGe4O12", "space_group": "P-1", "property": "electric field gradients and quadrupole couplings", "method": {"name": "r²SCAN+U (U = 3 eV on Cu)", "program": "dft", "known_error": "In our tests on 74 crystals, none a known magnet or with a U, 83 quadrupole couplings lay typically 10% from the measured ones, but small ones can be far off, and in four salts with nearly degenerate d orbitals Fe's Mössbauer splittings were mostly 1.6 to 3 times too large."}, "notes": ["The gradients are for atoms at rest. Vzz is the tensor's principal value of largest size. A coupling is the size of eQVzz/h, for the isotope's tabulated quadrupole moment Q (Stone, IAEA, INDC(NDS)-0833, 2021). A site's number counts its element's sites in the structure's order.", "The gradients are those of the magnetic state, whose order, uneven filling of the orbitals or slight distortion can give a site a gradient or an asymmetry that the structure's symmetry forbids. Where it makes a site's atoms differ, the largest is given. An NQR line leaves out the hyperfine field of that order, which would split it.", "The remaining notes are on the crystal's structure and ground state.", "In our tests on ten oxides and oxychlorides of divalent Cu, the gap in r²SCAN with a U missed measured ones by 0.4 eV on average, and was from 1.0 too narrow to 0.4 too wide.", "r²SCAN+U can choose the wrong magnetic order, or give one to a crystal that really has none."], "caution": "Some of these results are doubtful; see the notes after them.", "structure": {"cell": {"a": 4.921, "b": 7.202, "c": 7.935, "alpha": 66.35, "beta": 87.09, "gamma": 77.44}, "sites": [["Y", "2i", 0.046, 0.7692, 0.4526], ["Cu", "1a", 0, 0, 0], ["Ge", "2i", 0.4203, 0.382, 0.7951], ["Ge", "2i", 0.4598, 0.1668, 0.2218], ["O", "2i", 0.2176, 0.4234, 0.6066], ["O", "2i", 0.2274, 0.0656, 0.3881], ["O", "2i", 0.2532, 0.7739, 0.1924], ["O", "2i", 0.2482, 0.0069, 0.7975], ["O", "2i", 0.2651, 0.3012, 0.0098], ["O", "2i", 0.4158, 0.6542, 0.7163]], "relaxed_in": "r²SCAN+U (U = 3 eV on Cu)", "starting_structure": "a calculated one from the Open Quantum Materials Database"}, "values": {"sites": {"Y": {"Vzz_1e21_V_per_m2": -7.88, "asymmetry": 0.86}, "Cu": {"Vzz_1e21_V_per_m2": -15.2, "asymmetry": 0.02, "Vzz_axis": "at 88° to its shortest bond (to O)", "isotope": "63Cu", "quadrupole_coupling_size_MHz": 80.7, "highest_NQR_line_MHz": 40.3}, "Ge1": {"Vzz_1e21_V_per_m2": 8.75, "asymmetry": 0.77, "isotope": "73Ge", "quadrupole_coupling_size_MHz": 41.5, "highest_NQR_line_MHz": 6.57}, "Ge2": {"Vzz_1e21_V_per_m2": -6.94, "asymmetry": 0.47, "isotope": "73Ge", "quadrupole_coupling_size_MHz": 32.9, "highest_NQR_line_MHz": 5.39}, "O1": {"Vzz_1e21_V_per_m2": 9.01, "asymmetry": 0.17, "isotope": "17O", "quadrupole_coupling_size_MHz": 5.58, "highest_NQR_line_MHz": 1.66}, "O2": {"Vzz_1e21_V_per_m2": 9.85, "asymmetry": 0.26, "isotope": "17O", "quadrupole_coupling_size_MHz": 6.1, "highest_NQR_line_MHz": 1.81}, "O3": {"Vzz_1e21_V_per_m2": 10.4, "asymmetry": 0.38, "isotope": "17O", "quadrupole_coupling_size_MHz": 6.45, "highest_NQR_line_MHz": 1.89}, "O4": {"Vzz_1e21_V_per_m2": 10.6, "asymmetry": 0.49, "isotope": "17O", "quadrupole_coupling_size_MHz": 6.56, "highest_NQR_line_MHz": 1.89}, "O5": {"Vzz_1e21_V_per_m2": 10.9, "asymmetry": 0.66, "isotope": "17O", "quadrupole_coupling_size_MHz": 6.73, "highest_NQR_line_MHz": 1.88}, "O6": {"Vzz_1e21_V_per_m2": 10.9, "asymmetry": 0.63, "isotope": "17O", "quadrupole_coupling_size_MHz": 6.72, "highest_NQR_line_MHz": 1.89}}}, "ground_state": {"method": "r²SCAN+U", "program": "dft", "energy_above_hull_meV_per_atom": 19, "magnetic_order": "ferromagnetic", "kind_of_order_is_decided_in_this_method": false}, "notes_on_the_results": {"notes": ["By Löwdin's projections, Cu's d orbitals hold 9.23 electrons, and dxy + dx²−y² − (dxz + dyz)/2 − dz² is −0.69, with z along the axis of Vzz. These counts move charge from anions to cations, so they compare only between sites with like neighbours, and to about 0.03 electron. A positive imbalance makes Vzz more positive, but uneven p orbitals, which aren't counted, often outweigh it.", "Where the asymmetry is near 1, Vzz's sign and axis say little.", "The remaining notes are on the crystal's structure and ground state.", "The magnetic order is undecided, since the lowest states are too close to rank with confidence.", "The gap depends on the order: in r²SCAN+U and on the same k-points, another state, with opposed spins and no net moment, has a gap that is 0.10 eV wider.", "The electrons with a U may settle in several states, and this is the lowest that a search found in this cell."]}, "run_times": {"this_property": ["r²SCAN+U single point with electric field gradients (19 atoms, 192 k-points, spin-polarised): 51 s on 16 vCPUs (AMD EPYC).", "r²SCAN+U single point (19 atoms, 192 k-points, spin-polarised): 66 s on 16 vCPUs (AMD EPYC).", "Together these used 31 vCPU-minutes."]}}